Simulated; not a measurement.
{"subject": "a clean grain boundary", "material": "Ta (bcc)", "boundary": "Σ3 (110)/(114)[1-10] asymmetric tilt boundary", "method": "Plane-wave PAW DFT in our DFT code, at 0 K, without vibrations or spin–orbit coupling. The cell is a periodic bicrystal of 109 atoms, with two equivalent boundaries about 14 Å apart. r²SCAN relaxed its atoms (to 0.01 eV/Å, from a shaken start in place of the program's test for saddles) and its third vector, with the other two held at r²SCAN's bulk lattice. The boundary's energy is the bicrystal's excess over the perfect crystal, on the same k-points in the plane. The work of separation is the energy to part one boundary into two faces in the same repeat, so it has no plastic work and no larger reconstruction. The faces are as the cut leaves them, and may keep part of the boundary. r²SCAN relaxed the faces on a coarser mesh, and their energy is on the bicrystal's. The values in PBEsol and RPBE are single points on r²SCAN's structures, scaled evenly to each method's own bulk volume. The bicrystal's mesh has 50 k-points, a Gaussian smearing of 0.15 eV is extrapolated to none, and the smooth cutoff's middle is 450 eV in r²SCAN, 450 eV in PBEsol and 450 eV in RPBE. The search for lower electronic states was on for these energies.", "search": "Potentials only proposed the structures. 9,142 trials, many with annealing, varied the grains' slide and the boundary's number of atoms, in repeats of up to 3 coincidence cells. Most ran on the learned potential NEP89, and the learned potential PET-MAD ranked the best. The first two searches, which were independent, did not end on the same energy. r²SCAN relaxed 4 candidates, and this is the lowest that ended soundly, or the simplest within 0.003 J/m² plus 0.7% of it. The cut is the weakest that the potential found among 86 flat and wavy ones.", "lab_check": "This sort missed its lab check, of clean boundaries in metals. The median of three of our higher-energy boundaries stood for a polycrystal. The energies were measured hot, and ours are at 0 K. Works of separation are unchecked.", "our_tests": "These are of samples from all our crystals. Of 62 boundaries searched again, about three times as long and from other seeds, 4 fell by 3 to 5% in energy and no other by over 1%. In 30, grains 1.7 times as thick changed the energy by 1.3% on average (at most 6.5%), and the excess volume by 0.03 Å (10% of its mean). Relaxing 13 again, with no symmetry and the program's own tolerances and test for saddles, left 12 within 0.5%, while one grain of the other transformed. On six, VASP's r²SCAN was within 3% of our DFT code's in the work of separation, and in the energy within 4%, or 0.003 J/m² for a twin of 0.02.", "doubts": ["Some of these results are doubtful; see the notes after them."], "geometry": {"disorientation_deg": 60.0, "lower_grain's_directions": {"x": "[1-10]", "y": "[00-1]"}, "r²SCAN_lattice_constants_A": [3.305, 3.305, 3.305], "in_series": ["the misorientation of the (111) twin, on other planes through [1-10], at 35.3° (the plane's inclination to (111))"]}, "boundary_energy_J_m2": {"r²SCAN": 1.08, "PBEsol": 1.152, "RPBE": 0.993}, "work_of_separation_J_m2": {"r²SCAN": 4.39, "PBEsol": 4.43, "RPBE": 3.77}, "agreement": "The methods agree on the sign of the boundary's energy, and span 15% of r²SCAN's value. The methods agree on the sign of the work of separation, and span 15% of r²SCAN's value.", "r²SCAN_plain_faces": {"about": "r²SCAN relaxed the perfect crystal's slab, 14 Å thick or more and in its smallest repeat, at the flat cut on this plane that the potential found weakest. Where the grains' planes differ, it's the mean of their two slabs. The work to those faces is the work of that cleaving less the boundary's energy.", "work_of_cleaving_the_perfect_crystal_J_m2": 5.47, "work_of_separation_to_those_faces_J_m2": 4.39}, "r²SCAN_form": {"about": "A bond joins atoms within 3.99 Å. An atom is disturbed if its nearest shells, of twelve or more atoms, lie, as a root mean square, over a tenth of the shortest bond from their places in either grain. A hole's radius is the distance from its middle to the nearest nucleus. Counts are for one boundary.", "excess_volume_A3_per_A2": 0.16, "repeat_in_coincidence_cells": 3, "repeat's_area_A2": 69.5, "the_boundary's_plane_is": "no mirror or glide plane", "disturbed_atoms_per_nm2": 41.7, "net_bonds_missing_per_nm2": 5.8, "bonds_cut_in_separation_per_nm2": 57.5, "shortest_distances_A": {"bicrystal": {"Ta–Ta": 2.7}, "bulk": {"Ta–Ta": 2.86}}, "roomiest_hole's_radius_A": {"bicrystal": 2.13, "bulk": 1.85}}, "r²SCAN_sites": {"about": "The 12 most disturbed of the boundary's unlike sites, and then the bulk's.", "columns": ["element", "height_over_the_boundary_A", "in_each_repeat", "bonds", "shortest_bond_A", "mean_bond_A", "voronoi_volume_A3", "bader_charge_e"], "rows": [["Ta", -0.37, 1, 12, 2.74, 2.9, 16.9, -0.18], ["Ta", -0.39, 1, 13, 2.74, 3.01, 17.5, -0.11], ["Ta", 1.1, 1, 13, 2.7, 3.02, 17.7, -0.09], ["Ta", -0.2, 1, 16, 2.82, 3.22, 19.7, 0.15], ["Ta", -2.08, 1, 16, 2.86, 3.18, 19.3, 0.26], ["Ta", -0.09, 1, 15, 2.82, 3.17, 19.6, 0.14], ["Ta", -0.35, 1, 12, 2.74, 2.91, 17.1, -0.13], ["Ta", -0.35, 1, 13, 2.74, 3.0, 17.5, -0.06], ["Ta", -0.33, 1, 13, 2.7, 3.01, 18.2, 0.06], ["Ta", -0.29, 1, 13, 2.76, 3.04, 18.1, -0.21], ["Ta", 1.27, 1, 13, 2.72, 3.05, 18.2, -0.18], ["Ta", 2.08, 1, 13, 2.77, 2.97, 17.7, 0.04], ["Ta", "bulk", null, 14, 2.86, 3.05, 18.0, 0.0]]}, "r²SCAN_other_forms": [{"repeat_in_coincidence_cells": 1, "boundary_energy_J_m2": 1.258, "excess_volume_A3_per_A2": 0.14}], "r²SCAN_structure": {"about": "The relaxed bicrystal, in Cartesian Å. One boundary lies at z = 14.31, and the other at about 0.", "cell": [[7.011, 4.957, 0.0], [-7.011, 4.957, 0.0], [-4.725, -0.52, 28.612]], "atoms": ["Ta 1.22 7.27 0.03", "Ta 1.18 4.33 0.07", "Ta -3.48 4.13 0.09", "Ta -1.18 9.06 0.09", "Ta -0.15 1.78 0.11", "Ta -4.35 6.79 0.13", "Ta -5.83 4.55 1.82", "Ta -1.21 3.94 1.96", "Ta 3.54 4.06 2.09", "Ta 1.16 5.75 2.36", "Ta -1.06 7.48 2.43", "Ta -1.31 0.87 2.48", "Ta -3.67 2.53 2.48", "Ta 1.19 2.48 2.49", "Ta -3.33 5.78 2.51", "Ta 1.17 7.47 4.64", "Ta -1.18 5.75 4.68", "Ta 3.52 5.75 4.69", "Ta -3.51 7.48 4.69", "Ta -1.16 2.53 4.70", "Ta -1.18 9.10 4.70", "Ta 1.17 4.13 4.70", "Ta -5.85 5.75 4.71", "Ta -3.50 4.14 4.74", "Ta 1.16 5.79 6.98", "Ta -3.51 5.78 7.00", "Ta -1.16 0.83 7.00", "Ta -1.16 7.44 7.01", "Ta -3.51 2.48 7.02", "Ta 1.16 2.47 7.04", "Ta -5.85 4.13 7.04", "Ta 3.51 4.13 7.05", "Ta -1.16 4.13 7.07", "Ta 3.50 5.78 9.31", "Ta -1.16 9.12 9.33", "Ta -5.84 5.77 9.34", "Ta -1.17 5.78 9.34", "Ta 1.16 7.39 9.35", "Ta -3.50 7.39 9.35", "Ta -3.52 4.17 9.35", "Ta 1.18 4.16 9.37", "Ta -1.17 2.44 9.40", "Ta 3.33 4.13 11.54", "Ta -1.19 7.43 11.56", "Ta -3.34 2.43 11.57", "Ta -5.70 4.09 11.57", "Ta 1.06 2.43 11.62", "Ta -1.16 4.17 11.68", "Ta -3.54 5.85 11.96", "Ta 1.21 5.98 12.09", "Ta -1.18 0.41 12.23", "Ta -2.66 8.08 13.92", "Ta -6.86 3.18 13.94", "Ta -5.83 5.82 13.95", "Ta -3.53 0.83 13.96", "Ta -1.18 5.58 13.98", "Ta -1.22 2.64 14.02", "Ta -3.92 3.61 14.11", "Ta 1.38 3.71 14.21", "Ta -8.22 5.21 15.40", "Ta 1.27 6.22 15.53", "Ta -3.65 6.15 15.58", "Ta -1.19 4.13 16.37", "Ta -5.77 4.09 16.39", "Ta 3.37 4.08 16.40", "Ta -1.19 7.15 16.64", "Ta -3.32 2.00 16.85", "Ta -6.06 6.95 16.87", "Ta 1.12 4.69 17.84", "Ta -3.51 4.69 17.87", "Ta -8.20 4.66 18.05", "Ta -5.88 2.44 18.61", "Ta -3.53 7.40 18.61", "Ta -1.19 2.46 18.67", "Ta -1.18 5.28 19.30", "Ta -3.58 0.29 19.34", "Ta -5.82 5.24 19.37", "Ta 1.13 3.05 20.15", "Ta -3.52 3.05 20.15", "Ta -1.19 7.98 20.20", "Ta 1.12 5.80 20.95", "Ta -8.19 5.78 20.95", "Ta -3.52 5.79 20.96", "Ta -1.21 3.61 21.70", "Ta -3.54 8.57 21.70", "Ta -5.85 3.60 21.71", "Ta -3.53 1.42 22.46", "Ta -1.20 6.35 22.51", "Ta -5.86 6.34 22.51", "Ta 1.10 4.15 23.29", "Ta -8.15 4.15 23.32", "Ta -3.54 4.12 23.36", "Ta -3.54 6.94 23.99", "Ta -1.19 2.00 24.04", "Ta -5.86 2.00 24.05", "Ta -10.55 4.73 24.61", "Ta -1.21 4.71 24.79", "Ta -5.85 4.70 24.82", "Ta -5.67 7.40 25.79", "Ta -1.40 7.40 25.81", "Ta -3.53 2.25 26.02", "Ta -8.10 5.31 26.26", "Ta 1.05 5.30 26.27", "Ta -3.53 5.26 26.29", "Ta -1.08 3.24 27.08", "Ta -6.00 3.17 27.12", "Ta -10.53 4.18 27.26", "Ta -6.11 5.68 28.44", "Ta -0.81 5.78 28.55"]}, "notes_on_the_results": {"doubts": ["The grains are distorted even in their middles (an atom's neighbours lie up to 0.17 Å from their places), so the two boundaries interact. ", "Its other forms may differ from it only in their grains' thickness.", "In r²SCAN the cleaved cell is spin-polarised."]}, "run_times": ["search for the boundary's low forms, on the learned potential NEP89 (in LAMMPS) and the learned potential PET-MAD, 4 runs: 273 to 1,203 s each on 16 vCPUs (AMD EPYC, Intel Xeon).", "r²SCAN relaxation of the bulk, in our DFT code (1 atoms): 16 s on 16 vCPUs (AMD EPYC).", "r²SCAN relaxation of one form of the boundary, with single points of it and of the perfect crystal, in our DFT code, 4 runs (36 to 112 atoms): 292 to 2,934 s each on 16 vCPUs (AMD EPYC 9755, Intel Xeon).", "r²SCAN single points of the bicrystal and the perfect crystal, in our DFT code (109 atoms): 2,100 s on 32 vCPUs (Intel Xeon).", "search for the weakest cut, on the learned potential PET-MAD (109 atoms): 89 s on 16 vCPUs (Intel Xeon).", "r²SCAN relaxation and single point of the cleaved cell, in our DFT code (109 atoms): 5,291 s on 32 vCPUs (Intel Xeon).", "PBEsol relaxation of the bulk, in our DFT code (1 atoms): 15 s on 16 vCPUs (AMD EPYC).", "PBEsol single points of the bicrystal and the perfect crystal, in our DFT code, in which at least one calculation stopped for want of memory: 2,193 s on 16 vCPUs (Intel Xeon).", "PBEsol single points of the bicrystal and the perfect crystal, in our DFT code (109 atoms): 1,823 s on 32 vCPUs (AMD EPYC 9755).", "PBEsol single point of the cleaved cell, in our DFT code (109 atoms): 1,104 s on 32 vCPUs (Intel Xeon).", "RPBE relaxation of the bulk, in our DFT code (1 atoms): 19 s on 16 vCPUs (AMD EPYC).", "RPBE single points of the bicrystal and the perfect crystal, in our DFT code, in which at least one calculation stopped for want of memory: 318 s on 16 vCPUs (Intel Xeon).", "RPBE single points of the bicrystal and the perfect crystal, in our DFT code (109 atoms): 2,909 s on 32 vCPUs (AMD EPYC 9755).", "RPBE single point of the cleaved cell, in our DFT code (109 atoms): 1,041 s on 32 vCPUs (Intel Xeon).", "r²SCAN single points of the bicrystal and the perfect crystal, in our DFT code (36 atoms): 1,374 s on 16 vCPUs (Intel Xeon).", "search for the perfect crystal's weakest flat cut, on the learned potential PET-MAD (6 atoms): 25 s on 8 vCPUs (AMD EPYC).", "r²SCAN relaxation and single point of the cleaved cell, in our DFT code, 2 runs (6 to 18 atoms): 177 to 910 s each on 8 vCPUs (Intel Xeon)."]}